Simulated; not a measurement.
{"formula": "LiAg2NpS4", "space_group": "P2/m", "property": "plasma frequency and Fermi velocity", "method": {"name": "r²SCAN", "program": "The DFT code and BoltzTraP2 26.3.1", "known_error": "In our tests on 28 metals, its plasma frequencies missed the measured ones by 13% in the median and were mostly too high, most of all in the magnets Fe and FeSn, at 1.7 and 2.6 times the measured."}, "notes": ["BoltzTraP2 interpolated the bands from 495 irreducible k-points. The sums over the Fermi surface are at 300 K, without spin–orbit coupling. The plasma frequency is Drude's, unscreened. All electrons are taken to have one mean free path λ, which isn't calculated. Correlations that make electrons heavier are left out.", "In reality an actinide's 5f bands are much changed by spin–orbit coupling and by correlation, which are left out, so these figures are only a rough guide wherever those bands reach the Fermi level.", "These are the figures of the magnetic order that is given, and can change much with that order.", "The remaining notes are on the crystal's structure and ground state.", "A partly filled 5f shell has several states in r²SCAN, and a calculation can end in one that is up to 0.1 eV per atom above the lowest, with another gap and another ranking of the magnetic orders.", "The ground state's moments on neptunium are the spins alone, without the orbital moments that spin–orbit coupling brings. The real moments on neptunium, and their order, may be quite different, or they may vanish.", "r²SCAN puts the filled 5f levels of neptunium too high and the empty ones too low, which can close a gap.", "r²SCAN can give a metal moments that are too large, or that the real one lacks, and can choose the wrong order."], "caution": "Some of these results are doubtful; see the notes after them.", "structure": {"cell": {"a": 6.32, "b": 4.007, "c": 6.525, "beta": 107.88}, "sites": [["Li", "1a", 0, 0, 0], ["Ag", "1e", 0.5, 0.5, 0], ["Ag", "1g", 0.5, 0, 0.5], ["Np", "1f", 0, 0.5, 0.5], ["S", "2m", 0.2384, 0, 0.7434], ["S", "2n", 0.2335, 0.5, 0.2456]], "relaxed_in": "r²SCAN", "starting_structure": "a calculated one from the Alexandria database"}, "values": {"plasma_frequency_eV": 0.35, "rms_fermi_velocity_1e5_m_per_s": 1.49, "resistivity_times_mean_free_path_1e-16_ohm_m2": 678, "lowest_plasma_frequency_eV": 0.25, "highest_plasma_frequency_eV": 0.48, "resistivity_times_mean_free_path_along_best_axis_1e-16_ohm_m2": 386, "resistivity_times_mean_free_path_along_worst_axis_1e-16_ohm_m2": null}, "ground_state": {"method": "r²SCAN", "program": "dft", "energy_above_hull_meV_per_atom": 77, "magnetic_order": "antiferromagnetic"}, "notes_on_the_results": {"notes": ["The plasma frequency is 0.48 eV at 15° from [10−1], 0.26 along b and 0.25 at 13° from [101], with a root mean square of 0.35. On their own k-mesh, these sums have 0.041 states per eV and atom at the Fermi level.", "The resistivity times λ is 386 × 10⁻¹⁶ Ω m² at 12° from [10−1] and 1100 across that direction, with a harmonic mean of 678. A product of over 999 isn't given as a value, since it is only rough, and the k-mesh's noise can make it far too low.", "In this method it has few carriers, whose number rests on a slight overlap of the bands, so these figures are only rough.", "The remaining notes are on the crystal's structure and ground state.", "The ground state's bands, in r²SCAN, touch or overlap only slightly, and that functional can close a real gap."]}, "run_times": {"this_property": ["r²SCAN single point with band energies, 6 runs (16 atoms, 288 k-points, spin-polarised): from 81 s (bands at 72 k-points) to 3.2 min (bands at 320 k-points) on 16 vCPUs (Intel Xeon), summing to 13 min.", "BoltzTraP2, band interpolation and Boltzmann transport, 3 runs (16 atoms): from 4 s (12 bands, 180 irreducible k-points) to 6 s (12 bands, 495 irreducible k-points) on 4 vCPUs (AMD EPYC), summing to 15 s.", "Together these used 3.4 vCPU-hours."]}}